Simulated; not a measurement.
{"step": "SiCl3CH3* → CH3* + SiCl3*", "face": "Ir(111)", "about": "Part of a network of reactions for the thermal atomic layer deposition of Ir on itself. The slab was cut from the crystal at rev-vdW-DF2's lattice (a = 3.859 Å), and is 11.1 Å thick, with its lowest 67% of atoms held. In rev-vdW-DF2's tests of this slab with Cl, CO and an adatom, a finer k-mesh than the energies' moved an energy of adsorption by up to 0.02 eV (1.0%), a wider cell (where the site was the same) by 0.05 eV (2.3%), and more held layers by 0.06 eV (2.9%), where the percentages are of those energies' mean size.", "method": "Plane-wave PAW DFT in our DFT code. rev-vdW-DF2 made the structures and vibrations, from starts that learned potentials proposed, and r²SCAN+rVV10, optB88-vdW and RPBE are single points on those structures. optB88-vdW is close kin to rev-vdW-DF2, so their agreement shows little, and RPBE has no dispersion, so it binds large fragments too weakly. A star marks what is adsorbed. Each fragment is alone in its cell on a clean face, where a film that grows is crowded and rough. Energies are electronic, with no zero-point energy unless they say so. The slab is Ir96, with its lowest 64 atoms held, in a cell of 1.03 nm² by 30 Å, with a dipole correction. Its k-mesh is 2×2 shifted for structures and 3×3 shifted for energies, which are extrapolated from a Gaussian smearing of 0.2 eV. Each energy had a search for lower electronic states. rev-vdW-DF2's also tested for a magnet, and the other methods have spin only where it found one. Wavenumbers are with the slab held still, so by the reduced mass the stretch of a bond to one of its atoms is too low, by up to about half where that atom is much the lighter. Reactants and products are each at their lowest found, and apart, from runs that aren't among those timed here. For a metal complex that any cycle doses, a whole silane, H2, O2, O3 and N2O, that is only among the forms in which it lands from the gas. Free molecules and solids were relaxed in rev-vdW-DF2 too, in cells and meshes of their own, and each method has one cutoff for them and the slab. Atoms count as bonded within 1.22 times the sum of their covalent radii plus 0.1 Å, and hollows of different stacking aren't told apart.", "search": "The learned potential PET-MAD began 36 scans and 80 guesses with the bonds half made, and refined the lowest. Another learned potential climbed from 32 copies of the lowest tops. DFT tried 1 of the lowest paths, and a lower one may exist. Moves between sites and conformers are taken to be faster than the step. One calculator jumped between all these structures, which is the likely cause of any warning on its trajectory's energy.", "known_errors": ["Against 15 barriers of small molecules on Ru, Rh, Ir and NiAl, derived from measurements (three are those of functionals that match molecular beams, one of them RPBE), the mean absolute error was 0.41 eV (46% of the mean size) in rev-vdW-DF2, 0.50 (55%) in r²SCAN+rVV10, 0.35 (39%) in optB88-vdW and 0.16 (18%) in RPBE. On average rev-vdW-DF2 put the 7 from the gas 0.56 eV (77%) too low, the 5 splittings on the surface 0.29 eV (31%) too low and the 3 recombinations 0.28 eV (22%) too high. In rev-vdW-DF2, 29 differences between them of over 0.2 eV (0.87 on average) were 58% off, and 86% had the right sign. So rev-vdW-DF2 missed our pass mark (0.2 eV and 25%, with differences under 50% off and 85% right in sign). RPBE met it. Trends between faces are barely tested. No measured case had a halogen, a precursor or a large ligand, or was on Mo or a silicide.", "A random 162 steps were searched again on PET-MAD alone, about three times as hard and from another seed. In rev-vdW-DF2 its top was over 0.1 eV lower (about 14% of a typical barrier) in 24, and that much higher in 11. Only 10 of the lower ones were converged saddles that lead to the products, and those were at most 0.5 eV lower.", "As a test of the program alone, VASP made r²SCAN+rVV10 single points on the same structures for 1099 steps of smaller fragments without spin. Its barriers differed from our DFT code's by a mean 0.004 eV (0.6% of their mean size), and by at most 0.03."], "outcome": "On the lowest proposed path DFT couldn't converge this step's saddle, so the barrier is only an estimate, which may be too high or too low. The top is no stationary point: DFT relaxed it with its reacting coordinates held where PET-MAD's path was highest, and with springs on any other bond within the adsorbate that was about to part. ", "reaction_energy_eV": {"rev-vdW-DF2": -1.08, "r²SCAN+rVV10": -1.24, "optB88-vdW": -0.99, "RPBE": -0.66, "range": "0.58 eV, 58% of their mean size (0.25 eV without RPBE)", "signs": "agree"}, "in_rev-vdW-DF2": {"apart": {"SiCl3CH3*": "no bond to the slab", "CH3*": "C to 1 Ir", "SiCl3*": "Si to 1 Ir; Cl to 1 Ir"}, "at_the_top": {"bonds_to_the_slab_Å": {"Si5–Ir(s)": [2.43], "Cl7–Ir(s)": [2.5], "Cl8–Ir(s)": [2.32]}, "own_bonds_Å": {"C1–H2": 1.1, "C1–H3": 1.1, "C1–H4": 1.09, "C1–Si5": 2.15, "Si5–Cl6": 2.14, "Si5–Cl7": 2.23, "Si5–Cl8": 2.59}, "bader_charge_e": -0.1, "bader_charges_e": {"C1": -0.44, "H2": 0.03, "H3": -0.0, "H4": 0.04, "Si5": 1.93, "Cl6": -0.69, "Cl7": -0.56, "Cl8": -0.41}, "work_function_eV": {"clean": 5.75, "with_it": 5.8}, "d_band_centre_of_the_bonded_atoms_when_clean_eV": -2.13, "largest_move_of_a_slab_atom_Å": 0.18, "wavenumbers_cm-1": "109i 50 54 67 86 125 152 171 177 193 217 283 295 321 346 448 691 704 1090 1340 1360 2880 2994 3072", "structure_Å": "C1 0.00 0.00 3.21; H2 -1.00 -0.43 3.38; H3 0.54 -0.56 2.43; H4 0.56 0.06 4.16; Si5 -0.54 1.98 2.57; Cl6 -1.19 2.36 4.57; Cl7 1.03 3.57 2.53; Cl8 -2.24 3.92 2.32; Ir(s) -0.62 1.64 0.17; Ir(s) 0.82 3.99 0.07; Ir(s) -1.97 4.02 0.02"}}, "notes": ["SiCl3CH3* is taken as it lands from the gas, with no full bond from its Si to the slab. A form with one may be much lower, and may be the one in which it lands on another face.", "In RPBE the reactant lies above the free molecule at this structure, so that method's rates here mean little."], "run_times": ["a search for a fragment's poses with the learned potential PET-MAD (104 atoms): 607 s on 16 vCPUs (AMD EPYC).", "a search for a step's saddles with the learned potential PET-MAD (104 atoms): 4,339 s on 16 vCPUs (AMD EPYC).", "rev-vdW-DF2 search for a saddle and its ends in our DFT code, with the learned potential PET-MAD choosing the steps (104 atoms): 10,930 s on 16 vCPUs (Intel Xeon).", "rev-vdW-DF2 relaxation of a slab in our DFT code (96 atoms): 58 s on 16 vCPUs (AMD EPYC).", "rev-vdW-DF2 single point on a slab in our DFT code, with a search for lower electronic states, 3 runs (96 to 104 atoms): 37 to 626 s each on 16 vCPUs (AMD EPYC).", "r²SCAN+rVV10 single point on a slab in our DFT code, with a search for lower electronic states, 2 runs (96 to 104 atoms): 276 to 331 s each on 16 vCPUs (AMD EPYC).", "optB88-vdW single point on a slab in our DFT code, with a search for lower electronic states, 2 runs (96 to 104 atoms): 70 to 221 s each on 16 vCPUs (AMD EPYC, Intel Xeon).", "RPBE single point on a slab in our DFT code, with a search for lower electronic states, 2 runs (96 to 104 atoms): 52 to 70 s each on 16 vCPUs (AMD EPYC).", "searches for saddles and their ends with a learned potential, and not DFT (104 atoms): 24 s on one shared H100.", "rev-vdW-DF2 force constants of an adsorbate by finite differences in our DFT code, 2 runs (104 atoms): 590 to 718 s each on 16 vCPUs (AMD EPYC)."]}